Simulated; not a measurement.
{"material": "amorphous Y₃₉Ta₃₆Ti₂₅ oxide", "nominal_atomic_percent": {"O": 66.5, "Ta": 12.06, "Ti": 8.38, "Y": 13.07}, "how_its_cells_were_made": "The learned potential PET-MAD-S 1.6 cooled 6 melts of about 100 atoms (starting temperature 4000 to 4500 K) at 88 to 290 K/ps, with its pressure corrected to DFT's, to 45% of their starting temperature, and then to 300 K in a few ps. VASP, in r²SCAN+rVV10 without spin, then relaxed each glass's atoms and volume at 0 K. Springs kept the hot anions from pairing. So fast a quench leaves more disorder than a real glass has, and the composition may really crystallise or unmix.", "cell": "Number 6 of 6. One cell's values scatter about the glass's.", "atoms_in_the_cell": {"O": 64, "Ta": 12, "Ti": 8, "Y": 12}, "structure": {"method": "A learned potential's quench, last relaxed in r²SCAN+rVV10 by our DFT code.", "cubic_cell_side_angstrom": 10.771, "positions_angstrom": {"O": [[8.9, 4.78, 2.55], [1.89, 2.42, 10.09], [10.05, 0.15, 2.67], [6.77, 0.39, 4.92], [7.28, 10.44, 2.62], [1.86, 0.27, 8.84], [2.02, 1.47, 6.33], [6.1, 2.14, 2.05], [8.29, 9.31, 0.46], [1.7, 6.77, 5.28], [5.74, 9.86, 10.57], [0.47, 6.14, 7.77], [6.99, 9.08, 8.57], [8.6, 7.08, 8.48], [6.5, 1.35, 7.3], [0.05, 9.09, 4.65], [7.1, 4.23, 0.43], [3.25, 5.97, 7.01], [0.68, 8.11, 10.42], [4.45, 6.6, 4.54], [5.68, 5.97, 9.26], [0.58, 5.53, 3.42], [4.92, 1.91, 4.46], [2.79, 6.99, 9.59], [4.59, 10.17, 2.74], [10.74, 8.93, 7.78], [8.21, 9.17, 6.26], [2.12, 3.95, 7.79], [6.86, 1.35, 9.87], [9.55, 5.98, 0.06], [3.68, 4.34, 10.38], [4.1, 2.32, 8.46], [10.62, 2.23, 8.13], [4.63, 10.34, 8.19], [8.25, 3.14, 6.45], [6.21, 4.95, 2.88], [2.45, 8.5, 7.41], [1.86, 9.75, 1.47], [0.19, 0.57, 0.29], [6.95, 7.84, 3.64], [10.63, 4.12, 5.95], [4.36, 7.46, 0.98], [3.23, 9.1, 5.04], [5.45, 3.75, 6.35], [7.85, 2.74, 4.08], [1.98, 0.2, 3.95], [0.13, 2.56, 3.63], [3.09, 9.36, 10.29], [2.35, 7.83, 2.7], [8.87, 10.64, 8.74], [0.31, 3.77, 1.11], [10.15, 7.47, 2.38], [3.95, 1.06, 0.11], [7.13, 5.78, 5.78], [9.75, 0.99, 5.52], [1.93, 1.83, 1.7], [5.12, 7.97, 6.89], [9.61, 6.75, 5.31], [1.81, 5.81, 1.06], [8.25, 4.43, 8.85], [2.52, 4.19, 4.99], [3.32, 3.88, 2.31], [6.98, 6.91, 0.46], [8.89, 2.3, 1.37]], "Ta": [[2.16, 0.38, 10.74], [2.49, 7.88, 0.67], [7.51, 3.42, 2.05], [1.52, 5.05, 6.32], [1.22, 7.64, 8.58], [6.29, 6.24, 4.26], [6.48, 2.41, 5.7], [10.65, 1.75, 1.89], [2.28, 3.75, 0.72], [10.36, 5.55, 1.73], [1.65, 2.09, 8.1], [5.02, 0.98, 9.32]], "Ti": [[5.9, 0.69, 3.18], [2.89, 9.63, 3.28], [9.61, 2.66, 5.04], [3.59, 7.55, 6.1], [8.84, 8.89, 7.88], [0.05, 7.28, 4.26], [7.48, 10.26, 9.97], [7.95, 5.96, 9.9]], "Y": [[2.73, 2.25, 4.03], [1.37, 10.11, 6.09], [10.29, 9.31, 1.16], [4.85, 8.2, 9.2], [8.77, 10.14, 4.33], [2.72, 5.75, 3.35], [6.12, 9.92, 6.62], [6.36, 8.68, 1.61], [8.93, 5.39, 6.94], [8.46, 2.21, 8.47], [4.4, 4.54, 8.17], [5.3, 5.43, 0.63]]}}, "density": {"method": "The volume that VASP's r²SCAN+rVV10 gave after the learned potential's quench.", "known_error": "It was 4% from the measured density (root mean square) in 45 oxide glasses and dense films.", "g_per_cm3": 6.17}, "thermal_conductivity": {"method": "Calculated by the harmonic theory of Allen and Feldman, in r²SCAN+rVV10 without spin, by our plane-wave PAW DFT code. That relaxed the cell's atoms again at its volume, to 0.003 eV/Å, and found its force constants by perturbation theory, at 500 eV and Γ. They were interpolated to 4×4×4 wavevectors, with the long-ranged forces of the Born charges. A mode's diffusivity sums its couplings to the others by the heat flux, and we gave that sum's delta function a Gaussian's standard deviation of 1.2 meV, which is four spacings of the lower half of the modes. The modes have Bose–Einstein statistics, and the structure is frozen at every temperature. Anharmonicity, the long free paths of sound waves, any electrons' heat and a film's interfaces are left out.", "known_error": "It usually reads low, and it failed its check on films. For about 55 bulk oxide glasses at room temperature, it gave a median 0.8 of the measured value, and 0.65 to 1.1 for eight in ten. About a quarter of those were measured as diffusivities, which we multiplied by our own heat capacities. For 19 oxide and nitride films the median was 0.8 too, but that range was 0.5 to 1.6, and it predicted the changes between one laboratory's films no better than assuming none. In–Zn and In–Ga–Zn oxides read 0.45 to 0.75, and no oxide of Hf or Zr could be checked. Other temperatures are nearly unchecked, and the cold values can be much lower still, as Si₃N₄'s was at 100 K.", "at_300_k_w_per_m_k": 0.792, "along_x_y_and_z_at_300_k_w_per_m_k": [0.71, 0.871, 0.795], "by_temperature_w_per_m_k": {"100 K": 0.39, "150 K": 0.54, "200 K": 0.652, "250 K": 0.733, "300 K": 0.792, "400 K": 0.867, "500 K": 0.909, "600 K": 0.934}}, "dielectric_response": {"method": "Perturbation theory in r²SCAN+rVV10 by our DFT code, on a shifted 2×2×2 mesh, with the ions' part from the harmonic modes at Γ. One soft mode can dominate that part in a cell.", "known_error": "These weren't themselves checked against measurements. In 356 oxide cells both constants were a median 2% above those of a method in VASP, whose static constant erred by about 25% against measured oxides. That one was 1.6 to 1.8 times too high for five of nine films with much La or Zr, and only 0.4 to 0.6 of the four highest measured constants, those of Nb₂O₅, SrTa₂O₆, LaLuO₃ and a bismuth borate.", "electronic_dielectric_constant": 4.34, "static_dielectric_constant": 19.2, "mean_born_charges_e": {"O": -2.43, "Ta": 5.76, "Ti": 4.65, "Y": 4.08}}, "notes_on_the_results": {"remarks": ["1 of the 6 melts showed Bragg peaks at first, and ended amorphous only when cooled again, faster."]}, "run_times": ["r²SCAN+rVV10 relaxation, perturbation theory with a field and Allen–Feldman sums in our DFT code (96 atoms): 464 s on 16 vCPUs (AMD EPYC)."]}